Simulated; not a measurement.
{"formula": "C9H9Cl2NO", "space_group": "P-1", "property": "Bader charges", "method": {"name": "r²SCAN+rVV10, with Bader's analysis of the density", "program": "our DFT code", "known_error": "In our tests on over 100 crystals, our DFT code's and VASP's mean charges of an element differed by 0.01 e in the median, and by about 0.3 e at most, in perchlorates, where our DFT code's match a calculation with all the electrons."}, "notes": ["Sites are numbered by element in the order of the structure's list, and are given only where an element's atoms differ by 0.05 e or more.", "A Bader charge is not an oxidation state: in a salt it's usually smaller, and in an alloy it also counts how the atoms share the space.", "Our own script averages the atoms' charges, and gives any maximum of the density on a bond between two like atoms of a non-metal or metalloid to those atoms.", "The remaining notes are on the crystal's structure and ground state.", "In a crystal of molecules, the gap in r²SCAN+rVV10 was typically 35 to 45% narrower than by G₀W₀ in our tests."], "caution": "The crystal's structure or ground state is in some doubt; see the notes after the results.", "values": {"mean_charges_e": {"C": 0.2, "H": 0.07, "O": -1.24, "N": -1.04, "Cl": -0.09}, "charges_of_unlike_sites_e": {"C1": 1.49, "C2": 0.36, "C3": -0.02, "C4": -0.02, "C5": 0.01, "C6": -0.04, "C7": 0.03, "C8": 0.03, "C9": -0.02, "H1": 0.12, "H2": 0.04, "H3": 0.13, "H4": 0.04, "H5": 0.09, "H6": 0.08, "H7": 0.03, "H8": 0.07, "H9": 0.04, "Cl1": -0.24, "Cl2": 0.06}, "mean_basin_volumes_Å3": {"C": 9.6, "H": 6.3, "O": 17.5, "N": 11.2, "Cl": 30.1}}, "structure": {"cell": {"a": 6.762, "b": 7.48, "c": 10.297, "alpha": 84.16, "beta": 68.31, "gamma": 77.69}, "sites": [["C", "2i", 0.0554, 0.2796, 0.4635], ["C", "2i", 0.1622, 0.7543, 0.68], ["C", "2i", 0.1775, 0.5866, 0.7513], ["C", "2i", 0.1942, 0.9093, 0.7277], ["C", "2i", 0.2175, 0.5777, 0.8749], ["C", "2i", 0.2415, 0.3054, 0.3313], ["C", "2i", 0.2409, 0.9016, 0.8492], ["C", "2i", 0.2478, 0.7335, 0.9221], ["C", "2i", 0.2872, 0.0661, 0.8953], ["H", "2i", 0.1572, 0.4666, 0.7102], ["H", "2i", 0.1925, 0.0942, 1.0053], ["H", "2i", 0.1824, 1.038, 0.6695], ["H", "2i", 0.2563, 0.2216, 0.2465], ["H", "2i", 0.2191, 0.4491, 0.2979], ["H", "2i", 0.2277, 0.4506, 0.9345], ["H", "2i", 0.2515, 0.1856, 0.832], ["H", "2i", 0.3876, 0.2717, 0.357], ["H", "2i", 0.4579, 0.0454, 0.8838], ["O", "2i", 0.0591, 0.295, 0.5795], ["N", "2i", 0.1182, 0.7679, 0.5542], ["Cl", "2i", 0.292, 0.7178, 0.0789], ["Cl", "2i", 0.3321, 0.8028, 0.4033]], "relaxed_in": "r²SCAN+rVV10", "starting_structure": "a measured one from the Crystallography Open Database"}, "ground_state": {"method": "r²SCAN+rVV10", "program": "our DFT code", "energy_above_hull_meV_per_atom": 299, "magnetic_order": "none"}, "notes_on_the_results": {"notes": ["The remaining notes are on the crystal's structure and ground state.", "The crystal's relaxation moved far from the starting structure.", "Its volume ends 11% smaller than in the measured structure from which it began. The calculation leaves out thermal and zero-point expansion."]}, "run_times": {"this_property": ["Our DFT code, r²SCAN+rVV10 single point with Bader charges (44 atoms, 90 k-points): 24 s on 16 vCPUs (AMD EPYC)."]}}